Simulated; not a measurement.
{"formula": "C11H9N3O", "space_group": "P-1", "property": "refractive index and optical absorption", "method": {"name": "r²SCAN+rVV10 by independent particles, moved to HSE06's gap, without excitons, local fields, phonons or spin–orbit coupling", "program": "dft", "known_error": "In our tests on three crystals of molecules or rare-gas atoms the refractive index was 6 to 9% too high, partly because their relaxed cells are denser than the measured ones."}, "notes": ["Local fields, which are strong in a molecule or a molecular ion, would lower the index most along its bonds, and can halve the birefringence, though they hardly changed a carbonate's.", "The onsets rest on HSE06's gap, which is too narrow in such crystals, and leave out excitons, which lower a real edge and so take back much of that error, or reverse it. In our two tests, that gap lay 0.3 and 0.4 eV above the measured edge of absorption.", "Coordinates of k are in the reciprocal axes of the conventional cell.", "The remaining notes are on the crystal's structure and ground state.", "In a crystal of molecules, the gap in r²SCAN+rVV10 was typically 35 to 45% narrower than by G₀W₀ in our tests."], "structure": {"cell": {"a": 5.904, "b": 7.342, "c": 10.957, "alpha": 82.64, "beta": 85.72, "gamma": 68.16}, "sites": [["C", "2i", 0.0065, 0.1309, 0.1526], ["C", "2i", 0.0098, 0.6119, 0.1827], ["C", "2i", 0.0732, 0.815, 0.7302], ["C", "2i", 0.097, 0.176, 0.3548], ["C", "2i", 0.1898, 0.7219, 0.4677], ["C", "2i", 0.1959, 0.6647, 0.341], ["C", "2i", 0.2297, 0.5601, 0.115], ["C", "2i", 0.2525, 0.0661, 0.1187], ["C", "2i", 0.3454, 0.1096, 0.3212], ["C", "2i", 0.4215, 0.0548, 0.2042], ["C", "2i", 0.4152, 0.6145, 0.2728], ["H", "2i", 0.1276, 0.8579, 0.9133], ["H", "2i", 0.1544, 0.3899, 0.8549], ["H", "2i", 0.1658, 0.2408, 0.5233], ["H", "2i", 0.2647, 0.7638, 0.7052], ["H", "2i", 0.244, 0.5168, 0.0228], ["H", "2i", 0.312, 0.0226, 0.0273], ["H", "2i", 0.3848, 0.9995, 0.8187], ["H", "2i", 0.4233, 0.3824, 0.6878], ["H", "2i", 0.4767, 0.1025, 0.3873], ["O", "2i", 0.3735, 0.7273, 0.5102], ["N", "2i", -0.0077, 0.6642, 0.296], ["N", "2i", 0.0319, 0.2335, 0.4733], ["N", "2i", 0.4329, 0.5621, 0.1595]], "relaxed_in": "r²SCAN+rVV10", "starting_structure": "a measured one from the Crystallography Open Database"}, "values": {"refractive_index_at_long_wavelengths": 1.86, "electronic_permittivity": 3.47, "refractive_index_at_589_nm": 1.94, "refractive_index_at_589_nm_by_polarisation": {"at 24° from b": 1.55, "at 16° from a": 2.0, "at 24° from c": 2.2}, "birefringence_at_long_wavelengths": 0.555, "birefringence_at_589_nm": 0.655, "abbe_number": 15, "onset_of_direct_absorption_at_1_per_μm_eV": 3.54, "onset_above_band_gap_eV": 0.04, "onset_of_direct_absorption_at_10_per_μm_eV": 3.66, "direct_absorption_at_589_nm_per_μm": 0, "efficiency_of_an_ideal_solar_cell_0.5_μm_thick_by_direct_absorption_percent": 1.1}, "ground_state": {"method": "r²SCAN+rVV10", "program": "dft", "energy_above_hull_meV_per_atom": 221, "magnetic_order": "none"}, "notes_on_the_results": {"notes": ["Every transition is moved up by 0.80 eV, which makes the least direct gap 3.53 eV, as in HSE06. The band gap in HSE06 is 3.49 eV, and without phonons nothing is absorbed between the two.", "The transition across r²SCAN+rVV10's least direct gap, at the zone-boundary point k = (0, 0.5, 0), is forbidden or nearly so: its Kane energy 2|p|²/m is under 0.01 eV. The first transition at that point whose mean Kane energy is 1 eV or more lies 1.33 eV higher.", "Some polarisation reaches 1 per μm at 3.53 eV, and at 3.71 eV all of them do, a spread of 0.18 eV. The first polarisation lies at 25° from c and the last at 31° from a, 88° apart.", "Up to 11 eV, the mean ε₂, smoothed by 0.1 eV, has 9 peaks, of which the lowest in energy and the most prominent are 2.6 at 3.8 eV, 3.0 at 4.9 eV, 4.3 at 5.3 eV and 2.0 at 7.5 eV."]}, "run_times": {"this_property": ["HSE06 single point with band energies (48 atoms, 24 k-points, bands at 5 k-points): 16 s on 32 vCPUs (AMD EPYC).", "r²SCAN+rVV10 single point with independent-particle optics (48 atoms, 40 k-points, 185 bands, k·p interpolation between the k-points): 39 s on 16 vCPUs (AMD EPYC).", "r²SCAN+rVV10 single point with independent-particle optics (48 atoms, 40 k-points, 1 k-point for the optics, 66 empty bands): 17 s on 16 vCPUs (AMD EPYC).", "Together these used 23 vCPU-minutes."]}}